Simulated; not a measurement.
{"material": "amorphous SiO₂/largely crystalline HfO₂ with an oxide layer of 50% Ce and 50% Gd, at 10.9×10¹⁴ cations/cm²", "family": "thinner and thicker dipole layers between amorphous silica and largely crystalline hafnia", "design": {"dopant": "Ce", "codopant": "Gd", "share": 50, "cations": 12}, "added_cations_1e14_per_cm2": {"Ce": 5.44, "Gd": 5.44}, "method": "Learned potentials made this structure. NEP89 quenched the two films, and PET-MAD relaxed them, and then, with every mass set to 25 u, melted the middle of the stack at 5000 K, held it at 3200 K for 4.5 ps, cooled it to 1400 K in 9 ps and then to 100 K, and relaxed it. r²SCAN in VASP at 420 eV (PAW, Γ point, dipole correction) then relaxed it for up to 12 steps, towards 0.12 eV/Å. Atoms tagged 0 stayed where the potentials put them, and those tagged 2 moved as one body. A threshold shift is the vacuum step of a blank, which is the same stack with a layer of HfO₂, less this stack's. The learned potential is poor for open 4f shells, so it melted Y in place of Gd, and only the DFT relaxation tells the two apart. There Gd is trivalent, with its 4f electrons held in the core, so their levels are left out of the gap. Our DFT code has no PAW file of Eu, Gd or Yb with 4f in the core, so VASP calculated these cells. The undoped ones are our DFT code's. The blank's layer has as many cations as this one. What HSE06 adds to the blank is taken from a blank with eight. No cell was tested for whether bonds still join the silica to the hafnia.", "check_against_measurements": "At this dose the method failed its check. With La, Al and Y, mean shifts from the blank were 0.37 V off, where predicting no shift gives 0.29, though the three came out in the measured order. From the stack with no layer, which wasn't the check's zero, they were 0.20 V off. The measured values were interpolated or scaled from other doses, and the other elements and quantities are unchecked at this one. No measured shift was compared for Ce. Measured with Gd alone, in other stacks: about −0.35 V from a cap of unknown dose, though +0.11 V without the gate's silicon overlayer (Caraveo-Frescas et al., Applied Physics Letters, 2012).", "limits": "There is no silicon channel, gate metal or fixed charge, and the layer was put at the interface by hand. The potentials have no explicit long-range electrostatics. PET-MAD's energies favour large dipoles more than r²SCAN's do, so it probably exaggerates differences between layers. The slab's free faces can set its gap. The melt's height is fixed by an assumed volume for each oxide, which the added thickness mostly repeats.", "note": "This is one small glass. Its step scatters from glass to glass by 0.6 to 1.2 V, depending on the layer, so only the mean of many is a prediction. A state's shares are of its weight inside VASP's PAW spheres, and another division would give other shares.", "zero_of_the_shifts": "The blank only adds HfO₂ to HfO₂, which should shift nothing, yet its vacuum step lies 0.41 ± 0.05 V from that of the stack with no layer, for an unknown cause. So the zero of these shifts is unsure by about that much, and those from the blank were mostly more negative than the measured ones.", "threshold_shift_of_all_cells_V": {"mean": -0.702, "standard_error": 0.07, "cells": 125, "mean_from_the_stack_with_no_layer": -0.285}, "r2SCAN": {"vacuum_step_hafnia_less_silica_eV": -1.742, "slab_gap_eV": 1.594, "highest_filled_state_shares": {"O": 0.92, "Si": 0.0, "Hf": 0.05, "Ce": 0.01, "Gd": 0.02}, "lowest_empty_state_shares": {"O": 0.01, "Si": 0.0, "Hf": 0.0, "Ce": 0.99, "Gd": 0.0}, "threshold_shift_V": -0.141, "largest_force_left_eV_per_angstrom": 0.094, "dopants": {"Ce": {"effective_coordination_number": 4.44, "oxygen_bond_angstrom": 2.197, "share_of_its_oxygens_on_Si": 0.4, "share_of_its_oxygens_on_Hf": 0.52}, "Gd": {"effective_coordination_number": 6.12, "oxygen_bond_angstrom": 2.346, "share_of_its_oxygens_on_Si": 0.38, "share_of_its_oxygens_on_Hf": 0.59}}, "Si_O_Si_bridges": 38, "oxygens_on_one_Si": 20, "O_O_bonds": 0}, "structure_from_the_learned_potentials": {"cell_angstrom": [10.5, 10.5, 31.0], "elements": "O O O Si O O O Si Si Si O O O O Si O O O O O O O O O O Si Si O O O Si Si O Si O O Si O O O Si Si Si O Si O O Si O O O O O O O O Si O Si O O Si Si O Si O Si Si O Si O O O Hf O O Hf O O Hf O O O Hf O O Hf Hf Hf O O Hf Hf O O O Hf Hf O O O O O O O Hf O Hf Hf Hf O O O O O O O Hf O O Hf O O Hf O Hf O O O Hf Hf O Hf O O O O O O O O Hf Hf O Ce O O Ce O O Ce Gd O O Ce Gd Gd O O O O O O O O Gd Gd O O Gd O Ce O O O O Ce", "tags": "100111011010110110000010100110101110001000001010011100100010110000110111221221111112122221112211212222122111121212221111221121111111212112222121111111111111111111111111111111111", "positions_angstrom": [[4.881, 2.434, 16.704], [8.244, 7.063, 5.256], [1.873, 1.411, 7.075], [0.772, 1.425, 12.121], [6.783, 0.287, 15.374], [2.487, 6.211, 10.192], [1.326, 9.439, 7.344], [7.909, 5.467, 11.354], [0.163, 3.026, 9.484], [7.905, 9.722, 8.551], [8.531, 8.448, 14.331], [9.821, 8.393, 6.534], [6.622, 10.175, 12.616], [2.191, 0.967, 11.502], [4.308, 3.884, 6.464], [6.975, 5.506, 20.504], [7.832, 6.911, 12.21], [9.495, 9.501, 8.881], [7.973, 9.884, 5.34], [5.726, 4.216, 5.741], [7.394, 2.097, 5.608], [3.8, 10.243, 7.569], [0.04, 0.25, 12.999], [7.485, 3.846, 7.657], [7.586, 5.687, 9.749], [7.238, 3.66, 6.045], [0.405, 1.994, 6.824], [1.763, 3.386, 9.326], [9.4, 4.969, 11.649], [1.698, 5.361, 7.811], [8.974, 7.123, 13.493], [2.68, 9.256, 8.192], [6.832, 4.387, 11.967], [3.02, 10.089, 11.202], [10.498, 2.255, 10.929], [7.784, 0.582, 7.67], [1.443, 4.853, 6.28], [3.001, 4.612, 5.77], [1.869, 9.465, 15.381], [8.394, 4.509, 5.266], [8.338, 4.94, 8.515], [3.43, 1.327, 7.465], [1.965, 6.646, 8.75], [0.536, 7.417, 8.807], [6.213, 0.195, 11.127], [4.382, 4.26, 8.068], [9.603, 4.228, 9.31], [0.031, 8.687, 7.937], [7.431, 8.528, 7.513], [2.447, 9.585, 9.762], [9.774, 0.796, 19.203], [4.607, 10.434, 11.03], [0.649, 3.451, 6.188], [0.347, 5.81, 5.477], [7.016, 9.92, 9.899], [4.195, 2.248, 6.377], [9.213, 5.822, 5.792], [9.158, 5.789, 7.419], [3.256, 5.405, 11.38], [9.852, 1.128, 5.944], [9.609, 3.88, 16.998], [7.955, 6.494, 21.327], [8.248, 0.815, 6.117], [3.086, 7.684, 8.131], [8.273, 8.459, 6.097], [10.147, 2.132, 8.22], [3.298, 6.001, 16.534], [3.434, 3.456, 9.251], [3.798, 1.894, 8.937], [6.793, 2.776, 12.419], [2.176, 5.097, 12.528], [3.89, 4.067, 10.666], [9.187, 1.116, 23.468], [5.264, 9.953, 24.169], [8.701, 3.332, 20.23], [3.99, 2.81, 25.367], [5.463, 6.273, 23.856], [7.264, 6.827, 22.799], [9.5, 8.024, 23.097], [0.535, 7.305, 20.171], [7.688, 2.099, 17.692], [9.927, 8.566, 19.03], [7.248, 0.787, 20.724], [2.883, 7.836, 25.113], [2.301, 7.755, 19.522], [1.095, 4.486, 23.674], [5.357, 2.74, 23.826], [7.817, 1.073, 25.004], [0.426, 6.482, 23.656], [9.749, 0.534, 15.896], [5.177, 1.272, 19.062], [8.684, 1.892, 21.589], [2.643, 4.489, 24.976], [3.444, 9.79, 25.562], [8.835, 3.587, 23.097], [4.449, 6.355, 21.37], [0.025, 2.684, 23.933], [4.828, 0.944, 21.002], [6.062, 8.221, 24.658], [6.912, 6.061, 25.354], [3.849, 4.393, 23.331], [6.378, 4.459, 23.449], [5.314, 2.793, 21.673], [8.777, 9.594, 24.967], [1.189, 8.431, 24.204], [0.64, 5.217, 17.015], [0.926, 4.853, 15.079], [8.456, 9.765, 19.86], [0.18, 4.059, 20.383], [8.038, 7.695, 24.528], [4.563, 10.074, 16.682], [9.186, 2.743, 25.486], [3.668, 5.762, 14.963], [1.512, 2.819, 25.539], [1.614, 6.244, 25.417], [1.167, 0.827, 23.998], [7.21, 7.299, 16.862], [9.883, 1.911, 17.488], [2.748, 4.574, 17.137], [0.397, 5.643, 19.069], [10.274, 9.923, 23.405], [3.917, 7.863, 23.455], [1.852, 9.652, 21.42], [6.136, 0.686, 17.227], [6.201, 0.13, 25.744], [3.878, 4.448, 21.23], [4.859, 9.671, 21.957], [0.237, 2.311, 21.675], [2.101, 0.208, 18.625], [3.414, 8.206, 21.296], [1.207, 0.67, 20.338], [7.412, 9.747, 18.141], [7.949, 4.387, 24.852], [6.06, 4.761, 14.968], [6.48, 1.012, 23.44], [1.513, 7.032, 21.957], [9.724, 6.61, 16.693], [6.711, 2.826, 25.335], [9.342, 6.119, 24.864], [3.867, 1.014, 23.491], [4.068, 6.101, 25.375], [1.284, 0.823, 14.966], [2.742, 1.209, 25.137], [2.993, 1.682, 20.617], [5.927, 7.018, 18.926], [6.566, 1.802, 11.095], [8.146, 2.372, 13.196], [4.242, 3.328, 14.916], [4.58, 8.165, 14.327], [0.834, 2.851, 18.957], [8.84, 8.523, 16.689], [2.17, 7.721, 13.997], [1.009, 2.417, 13.414], [0.078, 7.095, 13.248], [5.671, 6.516, 13.814], [2.968, 8.916, 17.619], [4.864, 10.314, 14.325], [4.442, 6.243, 12.091], [8.63, 5.732, 14.275], [7.763, 7.924, 20.512], [9.538, 5.983, 21.358], [4.682, 8.556, 19.571], [1.305, 1.982, 16.57], [3.247, 1.352, 14.599], [6.585, 4.992, 17.989], [8.409, 0.304, 13.872], [3.08, 2.378, 18.259], [9.735, 10.348, 21.478], [4.423, 3.959, 19.375], [7.889, 5.142, 16.254], [1.965, 6.968, 16.538], [0.164, 4.542, 13.253], [5.481, 2.505, 13.38], [1.981, 4.454, 21.023], [2.791, 9.105, 12.448], [4.348, 6.863, 17.397], [6.589, 3.384, 19.25]]}, "structure_after_r2SCAN": {"cell_angstrom": [10.5, 10.5, 31.0], "elements": "O O O Si O O O Si Si Si O O O O Si O O O O O O O O O O Si Si O O O Si Si O Si O O Si O O O Si Si Si O Si O O Si O O O O O O O O Si O Si O O Si Si O Si O Si Si O Si O O O Hf O O Hf O O Hf O O O Hf O O Hf Hf Hf O O Hf Hf O O O Hf Hf O O O O O O O Hf O Hf Hf Hf O O O O O O O Hf O O Hf O O Hf O Hf O O O Hf Hf O Hf O O O O O O O O Hf Hf O Ce O O Ce O O Ce Gd O O Ce Gd Gd O O O O O O O O Gd Gd O O Gd O Ce O O O O Ce", "tags": "100111011010110110000010100110101110001000001010011100100010110000110111221221111112122221112211212222122111121212221111221121111111212112222121111111111111111111111111111111111", "positions_angstrom": [[4.849, 2.394, 16.508], [8.244, 7.063, 5.256], [1.873, 1.411, 7.075], [0.827, 1.488, 12.075], [6.752, 0.329, 15.217], [2.487, 6.217, 10.187], [1.326, 9.439, 7.344], [7.89, 5.59, 11.264], [0.161, 3.047, 9.463], [7.905, 9.722, 8.551], [8.538, 8.535, 14.206], [9.821, 8.393, 6.534], [6.615, 10.21, 12.534], [2.225, 1.038, 11.423], [4.308, 3.884, 6.464], [6.916, 5.477, 20.303], [7.795, 7.044, 12.085], [9.495, 9.501, 8.881], [7.973, 9.884, 5.34], [5.726, 4.216, 5.741], [7.394, 2.097, 5.608], [3.8, 10.243, 7.569], [0.099, 0.288, 12.922], [7.485, 3.846, 7.657], [7.556, 5.759, 9.673], [7.238, 3.66, 6.045], [0.405, 1.994, 6.824], [1.76, 3.397, 9.313], [9.394, 5.14, 11.558], [1.698, 5.361, 7.811], [8.958, 7.212, 13.347], [2.68, 9.256, 8.192], [6.836, 4.486, 11.881], [3.082, 10.171, 11.16], [10.5, 2.33, 10.938], [7.784, 0.582, 7.67], [1.443, 4.853, 6.28], [3.001, 4.612, 5.77], [1.849, 9.394, 15.256], [8.394, 4.509, 5.266], [8.338, 4.94, 8.515], [3.43, 1.327, 7.465], [1.965, 6.646, 8.75], [0.536, 7.417, 8.807], [6.247, 0.272, 11.055], [4.382, 4.26, 8.068], [9.582, 4.227, 9.315], [0.031, 8.687, 7.937], [7.431, 8.528, 7.513], [2.478, 9.579, 9.774], [9.7, 0.772, 19.022], [4.64, 10.585, 10.937], [0.649, 3.451, 6.188], [0.347, 5.81, 5.477], [7.018, 9.926, 9.882], [4.195, 2.248, 6.377], [9.213, 5.822, 5.792], [9.158, 5.789, 7.419], [3.219, 5.387, 11.369], [9.852, 1.128, 5.944], [9.647, 3.811, 16.732], [7.905, 6.465, 21.119], [8.248, 0.815, 6.117], [3.086, 7.684, 8.131], [8.273, 8.459, 6.097], [10.147, 2.132, 8.22], [3.272, 5.921, 16.388], [3.432, 3.454, 9.239], [3.798, 1.894, 8.937], [6.831, 2.877, 12.319], [2.098, 5.094, 12.477], [3.871, 4.054, 10.668], [9.124, 1.074, 23.237], [5.201, 9.911, 23.938], [8.656, 3.307, 20.051], [3.927, 2.768, 25.135], [5.4, 6.232, 23.625], [7.202, 6.797, 22.579], [9.442, 7.995, 22.865], [0.505, 7.299, 20.01], [7.656, 2.135, 17.504], [9.88, 8.547, 18.841], [7.193, 0.762, 20.504], [2.82, 7.794, 24.882], [2.267, 7.649, 19.33], [1.032, 4.444, 23.442], [5.294, 2.698, 23.595], [7.754, 1.032, 24.773], [0.362, 6.441, 23.425], [9.741, 0.501, 15.76], [5.154, 1.264, 18.875], [8.648, 1.833, 21.368], [2.58, 4.447, 24.744], [3.381, 9.749, 25.33], [8.782, 3.544, 22.87], [4.401, 6.324, 21.147], [-0.038, 2.642, 23.702], [4.789, 0.89, 20.801], [5.999, 8.18, 24.427], [6.849, 6.019, 25.122], [3.786, 4.352, 23.099], [6.314, 4.417, 23.218], [5.24, 2.748, 21.454], [8.714, 9.553, 24.735], [1.126, 8.389, 23.972], [0.616, 5.187, 16.886], [0.875, 5.016, 14.931], [8.402, 9.736, 19.655], [0.134, 4.027, 20.203], [7.975, 7.653, 24.296], [4.555, 10.061, 16.525], [9.123, 2.701, 25.254], [3.657, 5.664, 14.826], [1.449, 2.777, 25.307], [1.55, 6.203, 25.186], [1.104, 0.786, 23.766], [7.169, 7.264, 16.632], [9.887, 1.883, 17.318], [2.689, 4.511, 16.989], [0.349, 5.621, 18.917], [10.211, 9.882, 23.173], [3.854, 7.822, 23.223], [1.697, 9.508, 21.164], [6.101, 0.683, 17.042], [6.138, 0.088, 25.513], [3.84, 4.413, 21.023], [4.786, 9.619, 21.739], [0.189, 2.249, 21.455], [1.975, 0.141, 18.415], [3.372, 8.136, 21.09], [1.131, 0.592, 20.137], [7.401, 9.726, 17.92], [7.886, 4.345, 24.62], [6.031, 4.675, 14.82], [6.417, 0.97, 23.208], [1.478, 6.93, 21.756], [9.695, 6.566, 16.595], [6.648, 2.784, 25.103], [9.279, 6.078, 24.632], [3.804, 0.972, 23.259], [4.005, 6.06, 25.144], [1.276, 0.742, 14.838], [2.679, 1.168, 24.906], [2.937, 1.533, 20.408], [5.901, 6.979, 18.73], [6.708, 1.856, 11.015], [8.182, 2.547, 13.152], [4.174, 3.276, 14.713], [4.587, 8.065, 14.341], [0.749, 2.828, 18.76], [8.821, 8.487, 16.53], [2.186, 7.592, 13.856], [1.06, 2.457, 13.381], [0.051, 7.173, 13.113], [5.717, 6.479, 13.767], [2.934, 8.869, 17.434], [4.808, 10.228, 14.148], [4.38, 6.24, 12.102], [8.531, 5.849, 14.141], [7.723, 7.891, 20.288], [9.485, 5.954, 21.168], [4.62, 8.524, 19.371], [1.296, 1.943, 16.403], [3.221, 1.29, 14.456], [6.542, 4.997, 17.823], [8.406, 0.385, 13.762], [3.035, 2.319, 18.077], [9.648, 10.299, 21.262], [4.413, 3.939, 19.185], [7.877, 5.048, 16.106], [1.964, 6.915, 16.394], [0.053, 4.511, 13.174], [5.476, 2.547, 13.188], [1.962, 4.332, 20.788], [2.965, 9.228, 12.463], [4.348, 6.767, 17.222], [6.556, 3.347, 19.073]]}, "run_times": ["melt and quench of 2 cells with the learned potential PET-MAD, 64 runs (177 atoms): 2,506 to 5,642 s each on 4 vCPUs (AMD EPYC, Intel Xeon).", "r²SCAN relaxation in VASP, 128 runs (177 atoms): 2,319 to 20,330 s each on 16 vCPUs (AMD EPYC, Intel Xeon).", "HSE06 single point in VASP, 4 runs (177 atoms): 1,984 to 5,320 s each on 16 vCPUs (AMD EPYC)."]}